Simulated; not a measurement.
{"property": "formation energy and charge levels of a defect in a 2D semiconductor or insulator", "host": "monolayer MoS₂ (2H) under 2% biaxial compression", "formula": "MoS2", "defect": "an adatom of N", "symbol": "N_ad", "series": ["Adatoms on monolayer MoS₂ under 2% biaxial compression, with what is put in changing", "N_ad in monolayer MoS₂, with the biaxial strain changing"], "method": "Plane-wave PAW DFT in our DFT code, on a free-standing monolayer that repeats only in its plane, with no symmetry and no vibrations. r²SCAN+rVV10 made 96 rough relaxations in a cell of 48 sites at one k-point, from different sites, remade bonds, random moves and net spins, and from the lowest neutral shapes among 120 relaxations in a learned potential. The search had no starts from the learned potential PET-MAD. In 3,051 other cases its starts gave a neutral form over 0.1 eV (4% of a typical gap) below the other first starts' in 1.0%, and such a form of another defect in 2.4%. That test covered only neutral states. r²SCAN+rVV10 relaxed the lowest few at each charge in the main cell of 108 sites at Γ, and HSE06, which has no dispersion here, relaxed the lowest few of those, and each charge's shape at the next. r²SCAN+rVV10 also tried HSE06's lowest. rev-vdW-DF2 relaxed only r²SCAN+rVV10's lowest, or failing that HSE06's. Each of these three functionals has its own lattice, which is strained and held. Forces were brought under 0.025 eV/Å. The charges from −2 to +2 were tried. The screened hybrid is a single point on HSE06's structure. It is r²SCAN with a share of exact exchange that follows the sheet's calculated screening, from 6% at short range to 100% at long range. Spin–orbit coupling is only in the values that name it, which are single points with any moment along the normal. Each listed charge's lowest state in the main cell was tested by our DFT code's search for lower electronic states. A charged cell is corrected to a lone defect by our own form of the dielectric-slab correction (after Komsa and others, Phys. Rev. X 4, 031044), with r²SCAN+rVV10's static polarisabilities and the far atoms' potentials.", "lab_check_and_known_error": "This kind missed its lab check for levels, sites and ionisation energies, and passed it for the type of doping. The levels were measured by tunnelling in Mo and W dichalcogenides on substrates, while these sheets are free, and are themselves uncertain by 0.1 to 0.35 eV. With spin–orbit shifts added, HSE06's one-electron levels missed 21 measured depths by 0.30 eV on average (14% of the gap, against a mark of 10%), mostly by being shallower, and ordered 87% of clearly different pairs rightly. Its charge transition levels missed 12 by 0.29 eV (15%), the screened hybrid's by 0.27 (14%), and both ordered only 55% rightly. HSE06 had the measured type of doping in 24 of 26 cases, and the site, shape or spin in 10 of 14, some of them measured on thicker crystals, and two hosts' ionisation energies missed by 3% on average. Before doubtful measurements were set aside those were 25 of 29, 10 of 15 and, for three hosts, 6%. No formation energy was checked against a measurement. In r²SCAN+rVV10, and mostly in Mo and W dichalcogenides, a cell about twice as large moved formation energies and levels by 0.02 eV on average (under 1% of the mean energy or gap), though a shallow carrier's can move by 0.2. In that functional VASP repeated 49 formation energies to 0.02 eV on average (0.7% of their mean size), and 99 levels to under 0.01 eV (0.3% of the gap). In 59 cases from across this kind, a search with three times the starts found an HSE06 state that was over 0.1 eV lower (4% of a typical gap) at 10 of 195 charges, by up to 0.85 eV, though at none in a Mo or W dichalcogenide.", "definitions": "A defect counts as named while its guests stay near their sites and no other atom leaves its own by most of a bond. Other defects of the same atoms, such as swaps, weren't searched in full. Charge transition levels are thermodynamic, between the lowest shapes and spins found at each charge, and include the weakly screened energy of charging a sheet in vacuum. Of the band gaps, only the screened hybrid's and G₀W₀'s have that energy too, so a level just beyond another method's edge (a negative depth) can be inside a free sheet's gap. The screened hybrid's depths can be a few tenths of an eV too large, as its gap is mostly wider than G₀W₀'s and lacks spin–orbit coupling. A substrate or a dielectric would narrow the gap, and make donors and acceptors shallower. A carrier spreads over the cell if its mean weight on the outer half of the atoms is over 60% of that on all. A charge that is only such a carrier isn't counted, and a method that doesn't hold a charge has no value for its levels. A defect that is positive at mid-gap acts as a donor, and one that is negative as an acceptor, while a neutral one may still be a deep trap. There two charges are given where a level lies within 0.1 eV, and a neutral defect's spread carrier counts as given up. The screening length is 2π times the in-plane polarisability. One-electron levels are Kohn–Sham eigenvalues above that method's valence band, aligned by the far atoms with no charge correction. They're among the ten bands on either side of the last filled one, less those that spread over the cell. Without spin or spin–orbit coupling each holds two electrons. HSE06's solid reservoirs have r²SCAN+rVV10's cells, which are scaled to its own minimum unless they hold layers, chains or molecules. In a limit that is rich in one of the host's elements, the monolayer sets the other's, and no further compound is considered. A method in which the monolayer is unstable against its elements has no such limits. Heights count from the bent sheet, and nearest atoms are in Å from the defect's middle, with z along the normal. Moments are Hirshfeld's. A small v is a vacancy.", "notes": ["In HSE06 and r²SCAN+rVV10 neutral N_ad is metastable, since the same atoms are lower as another defect, which is described at the end. No barrier between them was calculated, and no other neutral value is of that form.", "N_ad(+1) has another spin within 0.05 eV in HSE06, so its spin is undecided.", "At the charge +2, HSE06 didn't hold a further hole at the defect.", "At the charge -2, r²SCAN+rVV10 didn't hold a further electron at the defect.", "In HSE06 the charge +1 is stable over less than 0.15 eV, which is within the method's error."], "host_values": {"lattice_constants_Å": {"HSE06": [3.087], "r²SCAN+rVV10": [3.109], "rev-vdW-DF2": [3.107]}, "bonds_in_HSE06_Å": {"Mo–S": [2.37]}, "band_gap_eV": {"HSE06": 2.5, "screened hybrid": 3.01, "r²SCAN+rVV10": 2.03, "rev-vdW-DF2": 1.81, "r²SCAN+rVV10 with spin–orbit coupling": 1.92}, "valence_band_from_the_vacuum_eV": {"HSE06": -6.28, "screened hybrid": -6.58, "r²SCAN+rVV10": -6.1, "rev-vdW-DF2": -6.07, "r²SCAN+rVV10 with spin–orbit coupling": -6.03}, "static_screening_length_in_r²SCAN+rVV10_Å": 41.1, "formation_energy_eV_per_formula_unit": {"HSE06": -2.88, "r²SCAN+rVV10": -2.73, "rev-vdW-DF2": -2.64}}, "formation_energy_when_neutral_eV": {"caution": "Some of these results are doubtful; see the notes after them.", "from N₂ gas": {"HSE06": 4.07, "r²SCAN+rVV10": 3.69, "rev-vdW-DF2": 3.7}, "notes_on_the_results": {"caution": ["At the charge 0 the same atoms were 1.8 eV lower as another defect, in HSE06, which isn't counted."]}}, "energy_released_as_the_free_neutral_atom_joins_the_sheet_eV": {"HSE06": 0.83, "r²SCAN+rVV10": 1.1, "rev-vdW-DF2": 1.46}, "charge_with_the_Fermi_level_at_mid_gap": {"HSE06": "0", "screened hybrid": "0", "r²SCAN+rVV10": "0", "rev-vdW-DF2": "0"}, "charges_stable_within_the_gap": {"HSE06": [1, 0, -1], "screened hybrid": [1, 0, -1]}, "charge_transition_levels": [{"transition": "(+1/0)", "caution": "Some of these results are doubtful; see the notes after them.", "from_the_vacuum_eV": {"HSE06": -6.21, "screened hybrid": -6.24, "r²SCAN+rVV10": -6.23, "rev-vdW-DF2": -6.22, "r²SCAN+rVV10 with spin–orbit coupling": -6.22}, "above_the_valence_band_eV": {"HSE06": 0.07, "screened hybrid": 0.33, "r²SCAN+rVV10": -0.12, "rev-vdW-DF2": -0.16, "r²SCAN+rVV10 with spin–orbit coupling": -0.19}, "below_the_conduction_band_eV": {"HSE06": 2.43, "screened hybrid": 2.68, "r²SCAN+rVV10": 2.15, "rev-vdW-DF2": 1.97, "r²SCAN+rVV10 with spin–orbit coupling": 2.11}, "notes_on_the_results": {"caution": ["At the charge +1 the same atoms were 1.4 eV lower as another defect, in r²SCAN+rVV10's rough search, which isn't counted. At the charge 0 the same atoms were 1.8 eV lower as another defect, in HSE06, which isn't counted."]}}, {"transition": "(0/-1)", "caution": "Some of these results are doubtful; see the notes after them.", "from_the_vacuum_eV": {"HSE06": -4.76, "screened hybrid": -4.82, "r²SCAN+rVV10": -4.87, "rev-vdW-DF2": -5.03, "r²SCAN+rVV10 with spin–orbit coupling": -4.87}, "above_the_valence_band_eV": {"HSE06": 1.52, "screened hybrid": 1.76, "r²SCAN+rVV10": 1.24, "rev-vdW-DF2": 1.03, "r²SCAN+rVV10 with spin–orbit coupling": 1.17}, "below_the_conduction_band_eV": {"HSE06": 0.98, "screened hybrid": 1.25, "r²SCAN+rVV10": 0.79, "rev-vdW-DF2": 0.78, "r²SCAN+rVV10 with spin–orbit coupling": 0.76}, "notes_on_the_results": {"caution": ["At the charge 0 the same atoms were 1.8 eV lower as another defect, in HSE06, which isn't counted."]}}], "agreement_of_the_methods": "HSE06, r²SCAN+rVV10 and rev-vdW-DF2 agree on the sign of the formation energy from the elements, and span 0.38 eV, or 9% of the largest. HSE06, screened hybrid, r²SCAN+rVV10 and rev-vdW-DF2 agree on its charge at mid-gap. From the vacuum, the 4 functionals' (+1/0) levels span 0.03 eV, or 1% of HSE06's gap. From the vacuum, the 4 functionals' (0/-1) levels span 0.27 eV, or 11% of HSE06's gap.", "states": [{"charge": 1, "method": "HSE06", "net_spin_μB": 2, "structure": "One N lies 1.54 Å beyond the sheet's outer plane of atoms, in line with a site of S along the normal, with 1 S at 1.57 Å.", "largest_moments_μB": ["N 1.23", "S 0.17", "Mo 0.14", "Mo 0.14", "Mo 0.14"], "Bader_charges_e": ["N -0.74"], "one_electron_levels_in_the_gap_eV": {"HSE06": ["2.30: up, empty, 50% on Mo, 47% on S", "0.81 (×2): down, empty, 45% on N, 31% on Mo, 24% on S", "2.37: down, empty, 50% on Mo, 47% on S"], "r²SCAN+rVV10 with spin–orbit coupling": ["0.24 (×2): empty", "1.77: empty"]}, "charge_correction_eV": 0.77, "nearest_atoms": ["N 0.00 0.00 3.13", "S 0.00 0.00 1.56", "S -1.56 -2.70 1.60", "S 1.56 -2.70 1.60", "S 1.56 2.70 1.60", "S 3.12 0.00 1.60", "S -3.12 0.00 1.60", "S -1.56 2.70 1.60", "Mo 0.00 -1.82 0.03", "Mo 1.58 0.91 0.03", "Mo -1.58 0.91 0.03"], "next_states_found": [{"higher_by_eV": {"HSE06": 0.01}, "net_spin_μB": 0, "structure": "One N lies 0.06 Å beyond the sheet's outer plane of atoms, with 1 S at 1.55 Å and 2 Mo at 2.04 and 2.35 Å. Of the host's atoms, these have drawn apart: Mo–S from 2.37 to 3.11 Å."}]}, {"charge": 0, "method": "HSE06", "net_spin_μB": 1, "structure": "One N lies 1.50 Å beyond the sheet's outer plane of atoms, in line with a site of S along the normal, with 1 S at 1.53 Å.", "largest_moments_μB": ["N 0.65", "Mo 0.21", "S 0.08"], "Bader_charges_e": ["N -1.04"], "one_electron_levels_in_the_gap_eV": {"HSE06": ["0.19: down, filled, 43% on Mo, 30% on N, 27% on S", "1.62: down, empty, 39% on N, 35% on Mo, 25% on S"], "r²SCAN+rVV10 with spin–orbit coupling": ["0.22: filled", "0.95: empty"]}, "nearest_atoms": ["N 0.00 0.00 3.06", "S 0.09 -0.06 1.54", "S -3.03 -0.04 1.57", "S -1.48 2.65 1.57", "S -1.48 -2.71 1.57", "S 1.61 2.64 1.57", "S 1.60 -2.71 1.56", "S 3.15 -0.03 1.56", "Mo -1.50 0.87 0.01", "Mo 1.62 0.88 -0.02", "Mo 0.05 -1.85 -0.02"]}, {"charge": -1, "method": "HSE06", "net_spin_μB": 0, "structure": "One N lies 1.48 Å beyond the sheet's outer plane of atoms, in line with a site of S along the normal, with 1 S at 1.48 Å.", "Bader_charges_e": ["N -1.36"], "one_electron_levels_in_the_gap_eV": {"HSE06": ["0.71 (×2): filled, 38% on N, 36% on Mo, 27% on S"], "r²SCAN+rVV10 with spin–orbit coupling": ["0.71 (×4): filled"]}, "charge_correction_eV": 0.91, "nearest_atoms": ["N 0.00 0.00 3.03", "S 0.00 0.00 1.55", "S 1.54 2.65 1.54", "S 3.07 0.00 1.54", "S -1.54 2.65 1.55", "S -1.53 -2.66 1.55", "S -3.07 0.00 1.55", "S 1.53 -2.66 1.55", "Mo 1.56 0.90 -0.05", "Mo -1.56 0.90 -0.05", "Mo 0.00 -1.80 -0.05"]}], "lowest_neutral_shapes_of_the_search": [{"method": "r²SCAN+rVV10, roughly, in the small cell", "above_the_lowest_eV": 0.0, "net_spin_μB": 1, "structure": "One N lies 1.51 Å beyond the sheet's outer plane of atoms, in line with a site of S along the normal, with 1 S at 1.53 Å."}, {"method": "r²SCAN+rVV10, roughly, in the small cell", "above_the_lowest_eV": 0.37, "net_spin_μB": 1, "structure": "One N lies 0.01 Å beyond the sheet's outer plane of atoms, with 1 S at 1.58 Å and 2 Mo at 2.16 Å. Of the host's atoms, these have drawn apart: Mo–S from 2.39 to 3.08 Å (×2)."}, {"method": "r²SCAN+rVV10, roughly, in the small cell", "above_the_lowest_eV": 0.71, "net_spin_μB": 1, "structure": "One N lies 0.48 Å beyond the sheet's outer plane of atoms, with 1 S at 1.58 Å and 1 Mo at 2.17 Å. Of the host's atoms, these have drawn apart: Mo–S from 2.39 to 3.07 Å."}, {"method": "r²SCAN+rVV10, roughly, in the small cell", "above_the_lowest_eV": 1.35, "net_spin_μB": 1, "structure": "One N lies 0.76 Å beyond the sheet's outer plane of atoms, bridging two atoms, with 2 S at 1.69 and 1.71 Å and 1 Mo at 2.39 Å."}], "the_same_neutral_atoms_as_another_defect": {"lower_by_eV": {"HSE06": 1.76, "r²SCAN+rVV10": 1.73}, "method": "HSE06", "net_spin_μB": 1, "structure": "One S lies 1.23 Å outwards from a site of S, with 1 N at 1.65 Å. From it, that site's other neighbours are 3 Mo at 3.28 and 3.34 (×2) Å. One N lies 0.42 Å inwards from a site of S, with 1 S at 1.65 Å and 3 Mo at 2.10 (×2) and 2.12 Å."}, "run_times": ["r²SCAN+rVV10 single point in our DFT code (48 atoms): 12 s on 4 vCPUs (AMD EPYC).", "r²SCAN+rVV10 rough relaxations of the search, up to eight in turn, in our DFT code, 14 runs (49 atoms): 95 to 1,649 s each on 4 vCPUs (AMD EPYC 9755).", "relaxations with a learned potential, and not DFT (49 atoms): 4 s on one shared H100.", "r²SCAN+rVV10 single point in our DFT code, 5 runs (108 to 109 atoms): 79 to 162 s each on 16 vCPUs (AMD EPYC, AMD EPYC 9755, Intel Xeon, Intel Xeon 6975P-C).", "r²SCAN+rVV10 relaxation in our DFT code, 12 runs (109 atoms): 93 to 408 s each on 16 vCPUs (AMD EPYC 9755, Intel Xeon 6975P-C, Intel Xeon Platinum 8259CL).", "HSE06 single point in our DFT code (108 atoms): 137 s on 16 vCPUs (AMD EPYC).", "HSE06 relaxation in our DFT code, 6 runs (109 atoms): 17 to 29 s each on one H100.", "r²SCAN+rVV10 search for a lower electronic state in our DFT code, 5 runs (109 atoms): 326 to 577 s each on 16 vCPUs (AMD EPYC 9755, Intel Xeon 6975P-C).", "HSE06 search for a lower electronic state in our DFT code, 5 runs (109 atoms): 33 to 72 s each on one H100.", "screened hybrid single point in our DFT code (108 atoms): 1,983 s on 16 vCPUs (Intel Xeon).", "screened hybrid single point with a search for a lower electronic state in our DFT code, 3 runs (109 atoms): 40 to 98 s each on one H100.", "rev-vdW-DF2 single point in our DFT code (108 atoms): 53 s on 16 vCPUs (Intel Xeon).", "rev-vdW-DF2 relaxation with a search for a lower electronic state in our DFT code, 3 runs (109 atoms): 124 to 340 s each on 16 vCPUs (AMD EPYC 9755).", "r²SCAN+rVV10 spin–orbit single point in our DFT code (108 atoms): 14 s on one H100.", "r²SCAN+rVV10 spin–orbit single point with a search for a lower electronic state in our DFT code, 3 runs (109 atoms): 21 to 53 s each on one H100."]}